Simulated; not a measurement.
{"series": "HfO2 with 1 uncompensated anion vacancy, in a cell of 32 formula units, as a (001) film", "what_changes": "the strain", "about": "These values are gathered from the members' own records, and the series may have further members that aren't given here. A pair of members is compared in the methods that have both. The methods disagree on it if two put it in opposite orders, each by more than any stated margin, and it's otherwise too close to tell if one is within that margin. Signs are counted likewise. A percentage is null where the mean size is within the margin. Agreement between methods doesn't show that they're right.", "quantities": [{"quantity": "the monoclinic (P2₁/c) phase's energy over that of the polar phase in the film's named orientation, in meV per formula unit", "methods_and_checks": ["DFT, from structures that the learned potential PET-MAD proposed. Each semilocal functional has its own relaxations, and any other method is a single point on those of r²SCAN+rVV10. A film is a bulk cell, strained from its own composition's stress-free polar phase. This phase takes its lowest orientation on that plane in r²SCAN+rVV10, while the polar one that it's set against isn't turned. The other methods mostly keep that orientation, which needn't be their lowest. The nearest checks against measurements follow, for r²SCAN+rVV10. The tetragonal phase's energy over the monoclinic's at 0 K, against the heats of that change in hot HfO2 and ZrO2: 28% too high on 2 values (mark 30%); the change is 98% off. This missed our marks. Whether the dopants with which one lab found a high remanent polarisation (Y, La, Sr, Ba, Nd, Sm and Er) favour polar over monoclinic HfO2, at 6.25%, more than those with a low one (Al, Ga, In, Mg, Co and Ni): 42 of 42 pairs go the right way. This met our marks. The order within either group wasn't tested. Which way HfO2's phases move with more Y, Sr, Ba, Mg or Ce, against experiment: 5 of 6 go the right way. This met our marks. The wrong one is Mg's."], "members": [{"member": "-2%", "r²SCAN+rVV10": -30.7, "r²SCAN": -46.8, "PBEsol": -45.9, "LDA": -34.8, "HSE06": -50.7}, {"member": "0%", "r²SCAN+rVV10": -33.7, "r²SCAN": -48.3, "PBEsol": -49.4, "LDA": -39.4, "HSE06": -53.0}, {"member": "2%", "r²SCAN+rVV10": -70.4, "r²SCAN": -88.8, "PBEsol": -86.3, "LDA": -75.6, "HSE06": -89.2}], "agreement": {"margin": 2.0, "all methods": {"on_each_member's_sign": {"agree": 3, "disagree": 0}, "on_each_pair's_order": {"agree": 2, "disagree": 0, "too_close_to_tell": 1}}, "r²SCAN against r²SCAN+rVV10": {"on_each_member's_sign": {"agree": 3, "disagree": 0}, "on_each_pair's_order": {"agree": 2, "disagree": 0, "too_close_to_tell": 1}, "mean_difference": -16.4, "mean_absolute_difference_as_percent_of_the_mean_size": 36.4, "mean_absolute_difference_in_changes_between_members_as_percent_of_their_mean_size": 9.6}, "PBEsol against r²SCAN+rVV10": {"on_each_member's_sign": {"agree": 3, "disagree": 0}, "on_each_pair's_order": {"agree": 3, "disagree": 0}, "mean_difference": -15.6, "mean_absolute_difference_as_percent_of_the_mean_size": 34.7, "mean_absolute_difference_in_changes_between_members_as_percent_of_their_mean_size": 1.8}, "LDA against r²SCAN+rVV10": {"on_each_member's_sign": {"agree": 3, "disagree": 0}, "on_each_pair's_order": {"agree": 3, "disagree": 0}, "mean_difference": -5.0, "mean_absolute_difference_as_percent_of_the_mean_size": 11.1, "mean_absolute_difference_in_changes_between_members_as_percent_of_their_mean_size": 4.0}, "HSE06 against r²SCAN+rVV10": {"on_each_member's_sign": {"agree": 3, "disagree": 0}, "on_each_pair's_order": {"agree": 3, "disagree": 0}, "mean_difference": -19.4, "mean_absolute_difference_as_percent_of_the_mean_size": 43.1, "mean_absolute_difference_in_changes_between_members_as_percent_of_their_mean_size": 3.0}}}, {"quantity": "the tetragonal (P4₂/nmc) phase's energy over that of the polar phase in the film's named orientation, in meV per formula unit", "methods_and_checks": ["DFT, from structures that the learned potential PET-MAD proposed. Each semilocal functional has its own relaxations, and any other method is a single point on those of r²SCAN+rVV10. A film is a bulk cell, strained from its own composition's stress-free polar phase. This phase takes its lowest orientation on that plane in r²SCAN+rVV10, while the polar one that it's set against isn't turned. The other methods mostly keep that orientation, which needn't be their lowest. The nearest checks against measurements follow, for r²SCAN+rVV10. The tetragonal phase's energy over the monoclinic's at 0 K, against the heats of that change in hot HfO2 and ZrO2: 28% too high on 2 values (mark 30%); the change is 98% off. This missed our marks. Whether the dopants with which one lab found a high remanent polarisation (Y, La, Sr, Ba, Nd, Sm and Er) favour polar over monoclinic HfO2, at 6.25%, more than those with a low one (Al, Ga, In, Mg, Co and Ni): 42 of 42 pairs go the right way. This met our marks. The order within either group wasn't tested. Which way HfO2's phases move with more Y, Sr, Ba, Mg or Ce, against experiment: 5 of 6 go the right way. This met our marks. The wrong one is Mg's."], "members": [{"member": "-2%", "r²SCAN+rVV10": 70.5, "r²SCAN": 72.0, "PBEsol": 65.1, "LDA": 57.2, "HSE06": 57.8}, {"member": "0%", "r²SCAN+rVV10": 82.5, "r²SCAN": 82.4, "PBEsol": 78.1, "LDA": 74.7, "HSE06": 77.6}, {"member": "2%", "note": "No value, as the tetragonal phase relaxed to a structure nearer to the monoclinic phase."}], "agreement": {"margin": 2.0, "all methods": {"on_each_member's_sign": {"agree": 2, "disagree": 0}, "on_each_pair's_order": {"agree": 1, "disagree": 0}}, "r²SCAN against r²SCAN+rVV10": {"on_each_member's_sign": {"agree": 2, "disagree": 0}, "on_each_pair's_order": {"agree": 1, "disagree": 0}, "mean_difference": 0.7, "mean_absolute_difference_as_percent_of_the_mean_size": 1.0, "mean_absolute_difference_in_changes_between_members_as_percent_of_their_mean_size": 13.3}, "PBEsol against r²SCAN+rVV10": {"on_each_member's_sign": {"agree": 2, "disagree": 0}, "on_each_pair's_order": {"agree": 1, "disagree": 0}, "mean_difference": -4.9, "mean_absolute_difference_as_percent_of_the_mean_size": 6.4, "mean_absolute_difference_in_changes_between_members_as_percent_of_their_mean_size": 8.3}, "LDA against r²SCAN+rVV10": {"on_each_member's_sign": {"agree": 2, "disagree": 0}, "on_each_pair's_order": {"agree": 1, "disagree": 0}, "mean_difference": -10.5, "mean_absolute_difference_as_percent_of_the_mean_size": 13.8, "mean_absolute_difference_in_changes_between_members_as_percent_of_their_mean_size": 45.8}, "HSE06 against r²SCAN+rVV10": {"on_each_member's_sign": {"agree": 2, "disagree": 0}, "on_each_pair's_order": {"agree": 1, "disagree": 0}, "mean_difference": -8.8, "mean_absolute_difference_as_percent_of_the_mean_size": 11.5, "mean_absolute_difference_in_changes_between_members_as_percent_of_their_mean_size": 65.0}}}, {"quantity": "the best-oriented polar phase's energy over that of the polar phase in the film's named orientation, in meV per formula unit", "methods_and_checks": ["DFT, from structures that the learned potential PET-MAD proposed. Each semilocal functional has its own relaxations, and any other method is a single point on those of r²SCAN+rVV10. A film is a bulk cell, strained from its own composition's stress-free polar phase. This phase takes its lowest orientation on that plane in r²SCAN+rVV10, while the polar one that it's set against isn't turned. The other methods mostly keep that orientation, which needn't be their lowest. The nearest checks against measurements follow, for r²SCAN+rVV10. The tetragonal phase's energy over the monoclinic's at 0 K, against the heats of that change in hot HfO2 and ZrO2: 28% too high on 2 values (mark 30%); the change is 98% off. This missed our marks. Whether the dopants with which one lab found a high remanent polarisation (Y, La, Sr, Ba, Nd, Sm and Er) favour polar over monoclinic HfO2, at 6.25%, more than those with a low one (Al, Ga, In, Mg, Co and Ni): 42 of 42 pairs go the right way. This met our marks. The order within either group wasn't tested. Which way HfO2's phases move with more Y, Sr, Ba, Mg or Ce, against experiment: 5 of 6 go the right way. This met our marks. The wrong one is Mg's."], "members": [{"member": "-2%", "r²SCAN+rVV10": -22.5, "r²SCAN": -21.9, "PBEsol": -21.6, "LDA": -22.6, "HSE06": -33.4}, {"member": "0%", "r²SCAN+rVV10": 0.0, "r²SCAN": 0.0, "PBEsol": 0.0, "LDA": 0.0, "HSE06": 0.0}, {"member": "2%", "r²SCAN+rVV10": -10.9, "r²SCAN": -11.4, "PBEsol": -9.7, "LDA": -8.9, "HSE06": -9.0}], "agreement": {"margin": 2.0, "all methods": {"on_each_member's_sign": {"agree": 2, "disagree": 0, "too_close_to_tell": 1}, "on_each_pair's_order": {"agree": 3, "disagree": 0}}, "r²SCAN against r²SCAN+rVV10": {"on_each_member's_sign": {"agree": 2, "disagree": 0, "too_close_to_tell": 1}, "on_each_pair's_order": {"agree": 3, "disagree": 0}, "mean_difference": 0.0333, "mean_absolute_difference_as_percent_of_the_mean_size": 3.3, "mean_absolute_difference_in_changes_between_members_as_percent_of_their_mean_size": 4.9}, "PBEsol against r²SCAN+rVV10": {"on_each_member's_sign": {"agree": 2, "disagree": 0, "too_close_to_tell": 1}, "on_each_pair's_order": {"agree": 3, "disagree": 0}, "mean_difference": 0.7, "mean_absolute_difference_as_percent_of_the_mean_size": 6.3, "mean_absolute_difference_in_changes_between_members_as_percent_of_their_mean_size": 5.3}, "LDA against r²SCAN+rVV10": {"on_each_member's_sign": {"agree": 2, "disagree": 0, "too_close_to_tell": 1}, "on_each_pair's_order": {"agree": 3, "disagree": 0}, "mean_difference": 0.633, "mean_absolute_difference_as_percent_of_the_mean_size": 6.3, "mean_absolute_difference_in_changes_between_members_as_percent_of_their_mean_size": 9.3}, "HSE06 against r²SCAN+rVV10": {"on_each_member's_sign": {"agree": 2, "disagree": 0, "too_close_to_tell": 1}, "on_each_pair's_order": {"agree": 3, "disagree": 0}, "mean_difference": -3.0, "mean_absolute_difference_as_percent_of_the_mean_size": 38.3, "mean_absolute_difference_in_changes_between_members_as_percent_of_their_mean_size": 56.9}}}, {"quantity": "the polar phase's gap, in eV", "methods_and_checks": ["DFT, from structures that the learned potential PET-MAD proposed. Each semilocal functional has its own relaxations, and any other method is a single point on those of r²SCAN+rVV10. A film is a bulk cell, strained from its own composition's stress-free polar phase. The gap counts a defect's level. The nearest checks against measurements follow. The HSE06 gap, against a film of Hf0.5Zr0.5O2: 6% too high on 1 value (mark 10%). This met our marks."], "members": [{"member": "-2%", "r²SCAN+rVV10": 2.17, "r²SCAN": 2.16, "PBEsol": 1.79, "LDA": 1.73, "HSE06": 2.84}, {"member": "0%", "r²SCAN+rVV10": 2.09, "r²SCAN": 2.08, "PBEsol": 1.72, "LDA": 1.67, "HSE06": 2.75}, {"member": "2%", "r²SCAN+rVV10": 1.99, "r²SCAN": 1.98, "PBEsol": 1.64, "LDA": 1.59, "HSE06": 2.64}], "agreement": {"margin": 0.03, "all methods": {"on_each_member's_sign": {"agree": 3, "disagree": 0}, "on_each_pair's_order": {"agree": 3, "disagree": 0}}, "r²SCAN against r²SCAN+rVV10": {"on_each_member's_sign": {"agree": 3, "disagree": 0}, "on_each_pair's_order": {"agree": 3, "disagree": 0}, "mean_difference": -0.01, "mean_absolute_difference_as_percent_of_the_mean_size": 0.5, "mean_absolute_difference_in_changes_between_members_as_percent_of_their_mean_size": 0.0}, "PBEsol against r²SCAN+rVV10": {"on_each_member's_sign": {"agree": 3, "disagree": 0}, "on_each_pair's_order": {"agree": 3, "disagree": 0}, "mean_difference": -0.367, "mean_absolute_difference_as_percent_of_the_mean_size": 17.6, "mean_absolute_difference_in_changes_between_members_as_percent_of_their_mean_size": 16.7}, "LDA against r²SCAN+rVV10": {"on_each_member's_sign": {"agree": 3, "disagree": 0}, "on_each_pair's_order": {"agree": 3, "disagree": 0}, "mean_difference": -0.42, "mean_absolute_difference_as_percent_of_the_mean_size": 20.2, "mean_absolute_difference_in_changes_between_members_as_percent_of_their_mean_size": 22.2}, "HSE06 against r²SCAN+rVV10": {"on_each_member's_sign": {"agree": 3, "disagree": 0}, "on_each_pair's_order": {"agree": 3, "disagree": 0}, "mean_difference": 0.66, "mean_absolute_difference_as_percent_of_the_mean_size": 31.7, "mean_absolute_difference_in_changes_between_members_as_percent_of_their_mean_size": 11.1}}}, {"quantity": "the barrier to uniform reversal by the tetragonal structure, in meV per formula unit", "methods_and_checks": ["DFT, from structures that the learned potential PET-MAD proposed. Each semilocal functional has its own relaxations, and any other method is a single point on those of r²SCAN+rVV10. A film is a bulk cell, strained from its own composition's stress-free polar phase. A barrier is its top over the starting state, so it leaves out the larger climb from any lower structure on the way. Barriers have no measured values. The nearest checks against measurements follow, for r²SCAN+rVV10. The steepest slope of a uniform reversal's energy against its polarisation, on the route where it's least, against the coercive fields along c of (111) HfO2 films with Ce, Y or Zr: 7.7 times as large on 5 values (mark 50%). This missed our marks. Films switch by nuclei and moving walls."], "members": [{"member": "-2%", "r²SCAN+rVV10": 86.3, "r²SCAN": 85.2, "PBEsol": 79.5, "LDA": 77.2, "HSE06": 77.9}, {"member": "0%", "note": "Its own record lists a doubt. In r²SCAN the band by the tetragonal structure settled on another way than in r²SCAN+rVV10, so its top (83.2 meV per formula unit) isn't counted as this route's barrier.", "r²SCAN+rVV10": 85.9, "PBEsol": 81.3, "LDA": 81.6, "HSE06": 80.1}, {"member": "2%", "note": "No value, for a reason that its own record gives."}], "agreement": {"margin": 2.0, "all methods": {"on_each_member's_sign": {"agree": 2, "disagree": 0}, "on_each_pair's_order": {"agree": 0, "disagree": 0, "too_close_to_tell": 1}}, "PBEsol against r²SCAN+rVV10": {"on_each_member's_sign": {"agree": 2, "disagree": 0}, "on_each_pair's_order": {"agree": 0, "disagree": 0, "too_close_to_tell": 1}, "mean_difference": -5.7, "mean_absolute_difference_as_percent_of_the_mean_size": 6.6, "mean_absolute_difference_in_changes_between_members_as_percent_of_their_mean_size": null}, "LDA against r²SCAN+rVV10": {"on_each_member's_sign": {"agree": 2, "disagree": 0}, "on_each_pair's_order": {"agree": 0, "disagree": 0, "too_close_to_tell": 1}, "mean_difference": -6.7, "mean_absolute_difference_as_percent_of_the_mean_size": 7.8, "mean_absolute_difference_in_changes_between_members_as_percent_of_their_mean_size": null}, "HSE06 against r²SCAN+rVV10": {"on_each_member's_sign": {"agree": 2, "disagree": 0}, "on_each_pair's_order": {"agree": 0, "disagree": 0, "too_close_to_tell": 1}, "mean_difference": -7.1, "mean_absolute_difference_as_percent_of_the_mean_size": 8.2, "mean_absolute_difference_in_changes_between_members_as_percent_of_their_mean_size": null}}}, {"quantity": "the barrier to uniform reversal across the cation planes, in meV per formula unit", "methods_and_checks": ["DFT, from structures that the learned potential PET-MAD proposed. Each semilocal functional has its own relaxations, and any other method is a single point on those of r²SCAN+rVV10. A film is a bulk cell, strained from its own composition's stress-free polar phase. A barrier is its top over the starting state, so it leaves out the larger climb from any lower structure on the way. Barriers have no measured values. The nearest checks against measurements follow, for r²SCAN+rVV10. The steepest slope of a uniform reversal's energy against its polarisation, on the route where it's least, against the coercive fields along c of (111) HfO2 films with Ce, Y or Zr: 7.7 times as large on 5 values (mark 50%). This missed our marks. Films switch by nuclei and moving walls."], "members": [{"member": "-2%", "r²SCAN+rVV10": 138.5, "r²SCAN": 150.8, "PBEsol": 137.2, "LDA": 134.7, "HSE06": 159.6}, {"member": "0%", "r²SCAN+rVV10": 160.3, "r²SCAN": 176.1, "PBEsol": 160.9, "LDA": 153.7, "HSE06": 193.4}, {"member": "2%", "r²SCAN+rVV10": 156.8, "r²SCAN": 178.4, "PBEsol": 157.2, "LDA": 142.1, "HSE06": 196.8}], "agreement": {"margin": 2.0, "all methods": {"on_each_member's_sign": {"agree": 3, "disagree": 0}, "on_each_pair's_order": {"agree": 2, "disagree": 1}}, "r²SCAN against r²SCAN+rVV10": {"on_each_member's_sign": {"agree": 3, "disagree": 0}, "on_each_pair's_order": {"agree": 2, "disagree": 1}, "mean_difference": 16.6, "mean_absolute_difference_as_percent_of_the_mean_size": 10.9, "mean_absolute_difference_in_changes_between_members_as_percent_of_their_mean_size": 42.7}, "PBEsol against r²SCAN+rVV10": {"on_each_member's_sign": {"agree": 3, "disagree": 0}, "on_each_pair's_order": {"agree": 3, "disagree": 0}, "mean_difference": -0.1, "mean_absolute_difference_as_percent_of_the_mean_size": 0.5, "mean_absolute_difference_in_changes_between_members_as_percent_of_their_mean_size": 8.7}, "LDA against r²SCAN+rVV10": {"on_each_member's_sign": {"agree": 3, "disagree": 0}, "on_each_pair's_order": {"agree": 3, "disagree": 0}, "mean_difference": -8.37, "mean_absolute_difference_as_percent_of_the_mean_size": 5.5, "mean_absolute_difference_in_changes_between_members_as_percent_of_their_mean_size": 50.0}, "HSE06 against r²SCAN+rVV10": {"on_each_member's_sign": {"agree": 3, "disagree": 0}, "on_each_pair's_order": {"agree": 2, "disagree": 1}, "mean_difference": 31.4, "mean_absolute_difference_as_percent_of_the_mean_size": 20.7, "mean_absolute_difference_in_changes_between_members_as_percent_of_their_mean_size": 86.7}}}, {"quantity": "the barrier on the lowest free path found, in meV per formula unit", "methods_and_checks": ["DFT, from structures that the learned potential PET-MAD proposed. Each semilocal functional has its own relaxations, and any other method is a single point on those of r²SCAN+rVV10. A film is a bulk cell, strained from its own composition's stress-free polar phase. A barrier is its top over the starting state, so it leaves out the larger climb from any lower structure on the way. On a free path the rows of atoms needn't reverse in step, so its barrier depends on the cell's size. The main method is r²SCAN+rVV10. The other methods have only the saddle that is highest in the main one. Barriers have no measured values. The nearest checks against measurements follow, for r²SCAN+rVV10. The steepest slope of a uniform reversal's energy against its polarisation, on the route where it's least, against the coercive fields along c of (111) HfO2 films with Ce, Y or Zr: 7.7 times as large on 5 values (mark 50%). This missed our marks. Films switch by nuclei and moving walls."], "members": [{"member": "-2%", "r²SCAN+rVV10": 34.3, "r²SCAN": 34.0, "PBEsol": 31.6, "LDA": 34.7, "HSE06": 36.2}, {"member": "0%", "r²SCAN+rVV10": 37.9, "r²SCAN": 38.7, "PBEsol": 34.5, "LDA": 36.1, "HSE06": 41.1}, {"member": "2%", "note": "Its rows are in step at its top. Its own record lists a doubt. In LDA no saddle was found near the free path's top, so it has no value there. In PET-MAD the free path passes through a structure 83 meV per formula unit below both polar states. The barrier that is given counts from the start, and the climb out of that structure is larger. The free path's top lies at 0.49 eV a cell in PET-MAD and 0.96 in r²SCAN+rVV10, where an atom has moved 0.14 Å from the path. So the search is a poor guide here, and it wasn't tested that this saddle still joins the two states.", "r²SCAN+rVV10": 30.0, "r²SCAN": 23.1, "PBEsol": 27.5, "HSE06": 22.3}], "agreement": {"margin": 2.0, "all methods": {"on_each_member's_sign": {"agree": 3, "disagree": 0}, "on_each_pair's_order": {"agree": 2, "disagree": 0, "too_close_to_tell": 1}}, "r²SCAN against r²SCAN+rVV10": {"on_each_member's_sign": {"agree": 3, "disagree": 0}, "on_each_pair's_order": {"agree": 3, "disagree": 0}, "mean_difference": -2.13, "mean_absolute_difference_as_percent_of_the_mean_size": 7.8, "mean_absolute_difference_in_changes_between_members_as_percent_of_their_mean_size": 97.5}, "PBEsol against r²SCAN+rVV10": {"on_each_member's_sign": {"agree": 3, "disagree": 0}, "on_each_pair's_order": {"agree": 3, "disagree": 0}, "mean_difference": -2.87, "mean_absolute_difference_as_percent_of_the_mean_size": 8.4, "mean_absolute_difference_in_changes_between_members_as_percent_of_their_mean_size": 11.4}, "HSE06 against r²SCAN+rVV10": {"on_each_member's_sign": {"agree": 3, "disagree": 0}, "on_each_pair's_order": {"agree": 3, "disagree": 0}, "mean_difference": -0.867, "mean_absolute_difference_as_percent_of_the_mean_size": 12.5, "mean_absolute_difference_in_changes_between_members_as_percent_of_their_mean_size": 138.0}, "LDA against r²SCAN+rVV10": {"on_each_member's_sign": {"agree": 2, "disagree": 0}, "on_each_pair's_order": {"agree": 0, "disagree": 0, "too_close_to_tell": 1}, "mean_difference": -0.7, "mean_absolute_difference_as_percent_of_the_mean_size": 3.0, "mean_absolute_difference_in_changes_between_members_as_percent_of_their_mean_size": 61.1}}}, {"quantity": "the polarisation that reverses by the tetragonal structure, in μC/cm²", "methods_and_checks": ["DFT, from structures that the learned potential PET-MAD proposed. Each semilocal functional has its own relaxations, and any other method is a single point on those of r²SCAN+rVV10. A film is a bulk cell, strained from its own composition's stress-free polar phase. The nearest checks against measurements follow, for r²SCAN+rVV10. The polarisation by the tetragonal route, against spontaneous ones inferred from Y-doped HfO2 films: 12% off on 3 values (mark 20%). This met our marks. That polarisation, against √3 times the remanent one of (111) HfO2 films with Ce, Y or Zr: 2.1 times as large on 5 values (mark 20%); the changes are 46% off; 2 of 2 go the right way. This missed our marks. A remanent value counts only the part of a film that is polar and switches."], "members": [{"member": "-2%", "r²SCAN+rVV10": 60.6, "r²SCAN": 59.0, "PBEsol": 60.8, "LDA": 62.7}, {"member": "0%", "r²SCAN+rVV10": 54.6, "r²SCAN": 52.7, "PBEsol": 55.1, "LDA": 57.6}, {"member": "2%", "r²SCAN+rVV10": 47.7, "r²SCAN": 44.8, "PBEsol": 48.3, "LDA": 51.9}], "agreement": {"margin": 0.3, "all methods": {"on_each_member's_sign": {"agree": 3, "disagree": 0}, "on_each_pair's_order": {"agree": 3, "disagree": 0}}, "r²SCAN against r²SCAN+rVV10": {"on_each_member's_sign": {"agree": 3, "disagree": 0}, "on_each_pair's_order": {"agree": 3, "disagree": 0}, "mean_difference": -2.13, "mean_absolute_difference_as_percent_of_the_mean_size": 3.9, "mean_absolute_difference_in_changes_between_members_as_percent_of_their_mean_size": 10.1}, "PBEsol against r²SCAN+rVV10": {"on_each_member's_sign": {"agree": 3, "disagree": 0}, "on_each_pair's_order": {"agree": 3, "disagree": 0}, "mean_difference": 0.433, "mean_absolute_difference_as_percent_of_the_mean_size": 0.8, "mean_absolute_difference_in_changes_between_members_as_percent_of_their_mean_size": 3.1}, "LDA against r²SCAN+rVV10": {"on_each_member's_sign": {"agree": 3, "disagree": 0}, "on_each_pair's_order": {"agree": 3, "disagree": 0}, "mean_difference": 3.1, "mean_absolute_difference_as_percent_of_the_mean_size": 5.7, "mean_absolute_difference_in_changes_between_members_as_percent_of_their_mean_size": 16.3}}}, {"quantity": "the polarisation that reverses across the cation planes, in μC/cm²", "methods_and_checks": ["DFT, from structures that the learned potential PET-MAD proposed. Each semilocal functional has its own relaxations, and any other method is a single point on those of r²SCAN+rVV10. A film is a bulk cell, strained from its own composition's stress-free polar phase. The nearest checks against measurements follow, for r²SCAN+rVV10. The polarisation by the tetragonal route, against spontaneous ones inferred from Y-doped HfO2 films: 12% off on 3 values (mark 20%). This met our marks. That polarisation, against √3 times the remanent one of (111) HfO2 films with Ce, Y or Zr: 2.1 times as large on 5 values (mark 20%); the changes are 46% off; 2 of 2 go the right way. This missed our marks. A remanent value counts only the part of a film that is polar and switches."], "members": [{"member": "-2%", "r²SCAN+rVV10": 66.6, "r²SCAN": 67.5, "PBEsol": 66.4, "LDA": 66.6}, {"member": "0%", "r²SCAN+rVV10": 67.5, "r²SCAN": 68.8, "PBEsol": 67.1, "LDA": 66.6}, {"member": "2%", "r²SCAN+rVV10": 69.7, "r²SCAN": 72.0, "PBEsol": 69.1, "LDA": 67.5}], "agreement": {"margin": 0.3, "all methods": {"on_each_member's_sign": {"agree": 3, "disagree": 0}, "on_each_pair's_order": {"agree": 2, "disagree": 0, "too_close_to_tell": 1}}, "r²SCAN against r²SCAN+rVV10": {"on_each_member's_sign": {"agree": 3, "disagree": 0}, "on_each_pair's_order": {"agree": 3, "disagree": 0}, "mean_difference": 1.5, "mean_absolute_difference_as_percent_of_the_mean_size": 2.2, "mean_absolute_difference_in_changes_between_members_as_percent_of_their_mean_size": 45.2}, "PBEsol against r²SCAN+rVV10": {"on_each_member's_sign": {"agree": 3, "disagree": 0}, "on_each_pair's_order": {"agree": 3, "disagree": 0}, "mean_difference": -0.4, "mean_absolute_difference_as_percent_of_the_mean_size": 0.6, "mean_absolute_difference_in_changes_between_members_as_percent_of_their_mean_size": 12.9}, "LDA against r²SCAN+rVV10": {"on_each_member's_sign": {"agree": 3, "disagree": 0}, "on_each_pair's_order": {"agree": 2, "disagree": 0, "too_close_to_tell": 1}, "mean_difference": -1.03, "mean_absolute_difference_as_percent_of_the_mean_size": 1.5, "mean_absolute_difference_in_changes_between_members_as_percent_of_their_mean_size": 71.0}}}]}